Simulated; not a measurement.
{"formula": "C12H19Cl3O3Si2", "space_group": "P-1", "property": "refractive index and optical absorption", "method": {"name": "r²SCAN+rVV10 by independent particles, moved to HSE06's gap, without excitons, local fields, phonons or spin–orbit coupling", "program": "dft", "known_error": "In our tests on three crystals of molecules or rare-gas atoms the refractive index was 6 to 9% too high, partly because their relaxed cells are denser than the measured ones."}, "notes": ["Local fields, which are strong in a molecule or a molecular ion, would lower the index most along its bonds, and can halve the birefringence, though they hardly changed a carbonate's.", "The onsets rest on HSE06's gap, which is too narrow in such crystals, and leave out excitons, which lower a real edge and so take back much of that error, or reverse it. In our two tests, that gap lay 0.3 and 0.4 eV above the measured edge of absorption.", "Coordinates of k are in the reciprocal axes of the conventional cell.", "The remaining notes are on the crystal's structure and ground state.", "In a crystal of molecules, the gap in r²SCAN+rVV10 was typically 35 to 45% narrower than by G₀W₀ in our tests."], "structure": {"cell": {"a": 7.905, "b": 8.637, "c": 12.721, "alpha": 104.66, "beta": 100.3, "gamma": 97.95}, "sites": [["H", "2i", -0.0118, 0.413, 0.077], ["H", "2i", 0.0367, 0.8834, 0.4224], ["H", "2i", 0.1014, 0.135, 0.7426], ["H", "2i", 0.1065, 0.2641, 0.0223], ["H", "2i", 0.1951, 0.3115, 0.7091], ["H", "2i", 0.2133, 0.3126, 0.8512], ["H", "2i", 0.1847, 0.429, 0.5371], ["H", "2i", 0.2228, 0.2268, 0.4901], ["H", "2i", 0.2553, 0.7118, 0.081], ["H", "2i", 0.3123, 0.5482, -0.0126], ["H", "2i", 0.3193, 0.3857, 0.4397], ["H", "2i", 0.3846, 0.1133, 0.756], ["H", "2i", 0.3929, 0.5612, 0.8095], ["H", "2i", 0.4256, 0.9115, 0.726], ["H", "2i", 0.4749, 0.686, 0.0957], ["H", "2i", 0.4549, 0.269, 0.0971], ["H", "2i", 0.4785, 0.3078, 0.243], ["H", "2i", 0.46, 0.1833, 0.4257], ["H", "2i", 0.4612, 0.9393, 0.326], ["Si", "2i", -0.0066, 0.2084, 0.1722], ["Si", "2i", 0.3039, 0.4912, 0.1698], ["C", "2i", 0.0876, 0.3438, 0.0999], ["C", "2i", 0.1292, 0.2681, 0.7678], ["C", "2i", 0.1461, 0.8217, 0.416], ["C", "2i", 0.1551, 0.7082, 0.3189], ["C", "2i", 0.2803, 0.3566, 0.5117], ["C", "2i", 0.2867, 0.8604, 0.5077], ["C", "2i", 0.2976, 0.6281, 0.3089], ["C", "2i", 0.3391, 0.6209, 0.0746], ["C", "2i", 0.4154, 0.0165, 0.6937], ["C", "2i", 0.4311, 0.7851, 0.5035], ["C", "2i", 0.4348, 0.6718, 0.4042], ["C", "2i", 0.477, 0.365, 0.1757], ["O", "2i", 0.0259, 0.6685, 0.2245], ["O", "2i", 0.274, 0.9765, 0.5986], ["O", "2i", 0.4247, 0.4011, 0.6054], ["Cl", "2i", 0.0808, 0.6711, 0.6886], ["Cl", "2i", 0.1652, 0.0688, 0.2209], ["Cl", "2i", 0.2268, 0.953, 0.9286]], "relaxed_in": "r²SCAN+rVV10", "starting_structure": "a measured one from the Crystallography Open Database"}, "values": {"refractive_index_at_long_wavelengths": 1.7, "electronic_permittivity": 2.87, "refractive_index_at_589_nm": 1.73, "refractive_index_at_589_nm_by_polarisation": {"at 39° from b": 1.6, "at 24° from a": 1.77, "at 41° from c": 1.79}, "birefringence_at_long_wavelengths": 0.173, "birefringence_at_589_nm": 0.195, "abbe_number": 32, "onset_of_direct_absorption_at_1_per_μm_eV": 4.97, "onset_above_band_gap_eV": 0.04, "onset_of_direct_absorption_at_10_per_μm_eV": 5.08, "direct_absorption_at_589_nm_per_μm": 0, "efficiency_of_an_ideal_solar_cell_0.5_μm_thick_by_direct_absorption_percent": 0.0}, "ground_state": {"method": "r²SCAN+rVV10", "program": "dft", "energy_above_hull_meV_per_atom": 258, "magnetic_order": "none"}, "notes_on_the_results": {"notes": ["Every transition is moved up by 0.81 eV, which makes the least direct gap 4.96 eV, as in HSE06. The band gap in HSE06 is 4.93 eV, and without phonons nothing is absorbed between the two.", "The transition across r²SCAN+rVV10's least direct gap, at the zone-boundary point k = (0.5, −0.5, 0.5), is forbidden or nearly so: its Kane energy 2|p|²/m is under 0.01 eV. The first transition at that point whose mean Kane energy is 1 eV or more lies 0.17 eV higher.", "Some polarisation reaches 1 per μm at 4.96 eV, and at 5.42 eV all of them do, a spread of 0.46 eV. The first polarisation lies at 36° from c and the last at 36° from b, 86° apart.", "Up to 12 eV, the mean ε₂, smoothed by 0.1 eV, has peaks of 3.1 at 5.2 eV, 0.45 at 6.6 eV, 0.70 at 7.3 eV and 3.9 at 11.1 eV.", "The remaining notes are on the crystal's structure and ground state.", "Its volume ends 7% smaller than in the measured structure from which it began. The calculation leaves out thermal and zero-point expansion."]}, "run_times": {"this_property": ["HSE06 single point with band energies (78 atoms, 8 k-points, bands at 5 k-points): 29 s on 32 vCPUs (AMD EPYC).", "r²SCAN+rVV10 single point with independent-particle optics (78 atoms, 24 k-points, 307 bands, k·p interpolation between the k-points): 1.7 min on 16 vCPUs (Intel Xeon).", "r²SCAN+rVV10 single point with independent-particle optics (78 atoms, 24 k-points, 1 k-point for the optics, 119 empty bands): 31 s on 16 vCPUs (AMD EPYC).", "Together these used 51 vCPU-minutes."]}}